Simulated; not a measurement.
{"material": "amorphous SiO₂/largely crystalline HfO₂ with an oxide layer of 50% Be and 50% Zr", "family": "dipole layers between amorphous silica and largely crystalline hafnia", "design": {"dopant": "Zr", "codopant": "Be", "share": 50}, "added_cations_1e14_per_cm2": {"Be": 3.63, "Zr": 3.63}, "method": "Learned potentials made this structure. NEP89 quenched the two films, and PET-MAD relaxed them, and then, with every mass set to 25 u, melted the middle of the stack at 5000 K, held it at 3200 K for 4.5 ps, cooled it to 1400 K in 9 ps and then to 100 K, and relaxed it. r²SCAN at 500 eV (PAW, Γ point, dipole correction) then relaxed it for up to 12 steps, towards 0.12 eV/Å. Atoms tagged 0 stayed where the potentials put them, and those tagged 2 moved as one body. The undoped stacks' and crystalline oxides' values were calculated beforehand in the DFT code, with the same PAW files. A threshold shift is the vacuum step of a blank, which is the same stack with a layer of HfO₂, less this stack's.", "check_against_measurements": "This method missed its check: for six elements, differences between mean shifts were 0.32 V off, where 0.25 was allowed and predicting no change gives 0.44. That supports a large change's direction, and not its size. The other quantities are unchecked. No measured shift was compared for Be. No measured shift was compared for Zr.", "limits": "There is no silicon channel, gate metal or fixed charge, and the layer was put at the interface by hand. The potentials have no explicit long-range electrostatics. PET-MAD's energies favour large dipoles more than r²SCAN's do, so it probably exaggerates differences between layers. The slab's free faces can set its gap. The melt's height is fixed by an assumed volume for each oxide, which the added thickness mostly repeats.", "note": "This is one small glass. Its step scatters from glass to glass by 0.6 to 1.2 V, depending on the layer, so only the mean of many is a prediction. A state's shares are as the DFT code divides it among the atoms, and another division would give other shares.", "zero_of_the_shifts": "The blank only adds HfO₂ to HfO₂, which should shift nothing, yet its vacuum step lies 0.26 ± 0.05 V from that of the stack with no layer, for an unknown cause. So the zero of these shifts is unsure by about that much, and those from the blank were mostly more negative than the measured ones.", "threshold_shift_of_all_cells_V": {"mean": 0.034, "standard_error": 0.067, "cells": 128, "mean_from_the_stack_with_no_layer": 0.299}, "r2SCAN": {"vacuum_step_hafnia_less_silica_eV": -1.736, "slab_gap_eV": 4.216, "highest_filled_state_shares": {"O": 0.94, "Si": 0.0, "Hf": 0.01, "Be": 0.02, "Zr": 0.03}, "lowest_empty_state_shares": {"O": 0.35, "Si": 0.0, "Hf": 0.25, "Be": 0.01, "Zr": 0.39}, "threshold_shift_V": -0.17, "largest_force_left_eV_per_angstrom": 0.075, "dopants": {"Be": {"effective_coordination_number": 3.04, "oxygen_bond_angstrom": 1.557, "share_of_its_oxygens_on_Si": 0.33, "share_of_its_oxygens_on_Hf": 0.42}, "Zr": {"effective_coordination_number": 4.85, "oxygen_bond_angstrom": 2.063, "share_of_its_oxygens_on_Si": 0.33, "share_of_its_oxygens_on_Hf": 0.5}}, "Si_O_Si_bridges": 43, "oxygens_on_one_Si": 10, "O_O_bonds": 0}, "structure_from_the_learned_potentials": {"cell_angstrom": [10.5, 10.5, 29.0], "elements": "O O O O O Si O Si O O O O Si O Si O Si O Si O O O O Si O Si Si Si O Si O O O Si O Si Si O Si Si O O Si O O Si O Si O O O O O O O Si Si O O O O Si O O O O O O Si O O Si O Hf O O O O Hf Hf O O Hf O O Hf O O Hf O Hf O O O O O Hf O Hf O O O O O O O Hf O O O Hf Hf Hf O O Hf O Hf Hf O O O Hf Hf Hf O O O O O O Hf Hf Hf O O Hf O O O O O O Hf O Be O Be Zr O O Be O O Zr O Zr O O Be O Zr O O", "tags": "00010111010101100110000000010110111000000010110111001100010111111011110112222121121122112121222212112222122121122112121222111122211211121111121211111111111111111111", "positions_angstrom": [[1.98, 3.914, 8.235], [7.871, 2.614, 8.353], [5.545, 5.747, 6.857], [4.131, 7.326, 9.515], [4.013, 0.08, 6.277], [2.221, 1.78, 12.088], [3.586, 4.921, 10.798], [1.064, 4.762, 11.994], [9.98, 6.447, 5.475], [8.654, 0.702, 15.901], [4.756, 4.007, 8.624], [6.434, 1.105, 12.264], [0.583, 4.335, 8.964], [5.683, 8.9, 10.862], [4.273, 9.032, 11.693], [0.914, 9.46, 9.214], [7.845, 2.907, 6.738], [1.638, 3.252, 12.256], [2.094, 10.422, 9.813], [8.814, 4.104, 6.217], [8.344, 1.584, 5.902], [6.611, 7.559, 8.534], [1.002, 4.284, 5.821], [5.262, 9.753, 6.893], [1.362, 9.98, 6.701], [8.335, 0.04, 6.425], [10.143, 5.045, 6.315], [8.408, 10.087, 14.745], [5.351, 8.254, 6.269], [7.395, 5.395, 14.421], [2.04, 0.923, 13.504], [2.798, 0.661, 8.528], [10.043, 4.772, 12.555], [8.056, 1.198, 12.205], [3.784, 1.706, 11.697], [9.176, 7.733, 6.113], [5.084, 4.227, 7.055], [10.095, 8.07, 7.41], [2.203, 3.553, 6.647], [0.196, 9.522, 7.766], [6.27, 3.27, 6.487], [4.989, 9.603, 8.48], [5.233, 2.199, 12.252], [9.394, 0.018, 7.68], [8.565, 1.277, 10.627], [5.032, 4.307, 10.18], [2.123, 1.965, 6.342], [4.294, 6.39, 10.839], [7.036, 2.676, 17.892], [8.677, 2.537, 12.876], [6.756, 10.362, 6.764], [8.835, 9.25, 5.496], [4.018, 7.392, 12.122], [4.186, 9.868, 13.021], [10.26, 2.956, 9.137], [2.582, 0.539, 6.929], [6.294, 7.138, 6.987], [3.093, 9.492, 10.682], [7.734, 7.048, 6.306], [5.787, 5.726, 10.585], [8.409, 3.897, 10.634], [8.664, 4.028, 12.233], [6.72, 6.794, 14.254], [1.866, 5.862, 12.851], [1.475, 0.99, 10.874], [10.331, 5.324, 7.918], [5.702, 3.124, 10.987], [0.893, 5.035, 10.385], [8.771, 2.617, 9.694], [7.452, 4.792, 12.931], [3.7, 4.014, 6.239], [5.427, 8.331, 9.349], [8.883, 5.458, 15.162], [1.757, 7.345, 21.997], [5.254, 0.662, 23.525], [0.006, 0.975, 21.699], [5.254, 3.469, 23.463], [1.794, 4.845, 19.006], [8.758, 2.095, 21.992], [5.349, 1.242, 18.303], [1.68, 6.959, 15.919], [1.754, 0.662, 23.52], [3.528, 3.788, 19.314], [5.332, 2.48, 19.902], [5.258, 8.722, 23.471], [5.258, 7.346, 22.002], [3.977, 5.276, 14.84], [1.939, 10.083, 19.57], [3.508, 10.01, 23.096], [0.374, 8.363, 17.67], [0.008, 10.012, 23.094], [6.874, 10.456, 17.761], [3.506, 0.976, 21.705], [8.757, 5.91, 23.522], [5.252, 5.908, 23.525], [7.011, 8.754, 21.52], [2.006, 0.892, 18.06], [0.006, 6.228, 21.703], [8.644, 1.169, 17.922], [4.629, 8.187, 15.079], [1.755, 5.908, 23.518], [3.506, 6.229, 21.702], [1.753, 3.469, 23.458], [7.006, 6.23, 21.71], [7.315, 5.537, 18.108], [3.5, 3.498, 21.508], [0.004, 4.758, 23.087], [3.752, 10.083, 17.723], [0.006, 8.749, 21.517], [6.128, 8.108, 17.566], [10.419, 3.751, 19.355], [3.503, 4.759, 23.089], [5.255, 2.094, 21.996], [8.782, 2.342, 19.834], [5.167, 1.194, 16.213], [7.008, 10.012, 23.101], [3.548, 2.208, 18.09], [1.755, 2.094, 21.989], [6.933, 8.985, 19.324], [1.76, 8.72, 23.466], [8.755, 3.47, 23.461], [0.002, 3.5, 21.504], [1.43, 6.597, 17.974], [5.264, 6.282, 18.152], [10.472, 9.241, 19.445], [1.616, 7.589, 19.823], [7.005, 3.503, 21.51], [7.007, 0.98, 21.711], [8.758, 8.721, 23.474], [9.994, 5.63, 17.983], [2.014, 8.774, 14.049], [7.005, 4.76, 23.094], [7.021, 3.892, 19.554], [3.59, 8.821, 19.405], [8.735, 7.594, 19.7], [8.761, 0.663, 23.522], [8.444, 4.47, 16.764], [1.604, 2.395, 19.696], [5.25, 4.987, 19.747], [9.52, 8.921, 14.959], [9.703, 3.037, 17.519], [3.515, 8.752, 21.515], [5.307, 7.567, 19.881], [8.758, 7.348, 22.002], [3.444, 7.24, 18.055], [2.033, 1.406, 15.03], [8.793, 4.88, 19.983], [2.75, 9.996, 13.533], [2.977, 6.787, 14.242], [5.266, 10.157, 19.706], [5.038, 2.88, 13.675], [6.093, 8.058, 14.487], [0.035, 0.499, 18.214], [4.323, 4.583, 17.48], [5.347, 9.655, 16.264], [8.587, 0.019, 13.174], [4.444, 3.442, 15.507], [8.63, 10.13, 19.452], [6.727, 4.356, 15.553], [8.822, 6.155, 19.04], [1.618, 0.277, 16.062], [0.81, 8.89, 15.662], [2.66, 2.668, 15.506], [6.89, 9.408, 14.884]]}, "structure_after_r2SCAN": {"cell_angstrom": [10.5, 10.5, 29.0], "elements": "O O O O O Si O Si O O O O Si O Si O Si O Si O O O O Si O Si Si Si O Si O O O Si O Si Si O Si Si O O Si O O Si O Si O O O O O O O Si Si O O O O Si O O O O O O Si O O Si O Hf O O O O Hf Hf O O Hf O O Hf O O Hf O Hf O O O O O Hf O Hf O O O O O O O Hf O O O Hf Hf Hf O O Hf O Hf Hf O O O Hf Hf Hf O O O O O O Hf Hf Hf O O Hf O O O O O O Hf O Be O Be Zr O O Be O O Zr O Zr O O Be O Zr O O", "tags": "00010111010101100110000000010110111000000010110111001100010111111011110112222121121122112121222212112222122121122112121222111122211211121111121211111111111111111111", "positions_angstrom": [[1.98, 3.914, 8.235], [7.871, 2.614, 8.353], [5.545, 5.747, 6.857], [4.105, 7.344, 9.49], [4.013, 0.08, 6.277], [2.169, 1.807, 12.021], [3.546, 4.935, 10.771], [0.978, 4.767, 11.978], [9.98, 6.447, 5.475], [8.464, 0.662, 15.802], [4.756, 4.007, 8.624], [6.355, 1.092, 12.204], [0.583, 4.335, 8.964], [5.653, 8.89, 10.867], [4.236, 9.044, 11.679], [0.914, 9.46, 9.214], [7.845, 2.907, 6.738], [1.591, 3.273, 12.228], [2.071, 10.439, 9.8], [8.814, 4.104, 6.217], [8.344, 1.584, 5.902], [6.611, 7.559, 8.534], [1.002, 4.284, 5.821], [5.262, 9.753, 6.893], [1.362, 9.98, 6.701], [8.335, 0.04, 6.425], [10.143, 5.045, 6.315], [8.243, 10.045, 14.65], [5.351, 8.254, 6.269], [7.205, 5.423, 14.307], [1.984, 0.938, 13.423], [2.798, 0.661, 8.528], [9.968, 4.739, 12.559], [7.977, 1.189, 12.151], [3.725, 1.715, 11.604], [9.176, 7.733, 6.113], [5.084, 4.227, 7.055], [10.095, 8.07, 7.41], [2.203, 3.553, 6.647], [0.196, 9.522, 7.766], [6.27, 3.27, 6.487], [4.989, 9.603, 8.48], [5.164, 2.193, 12.193], [9.394, 0.018, 7.68], [8.536, 1.272, 10.599], [5.003, 4.332, 10.174], [2.123, 1.965, 6.342], [4.244, 6.405, 10.812], [6.806, 2.708, 17.758], [8.572, 2.524, 12.855], [6.756, 10.362, 6.764], [8.835, 9.25, 5.496], [3.943, 7.407, 12.09], [4.131, 9.875, 13.014], [10.26, 2.956, 9.137], [2.582, 0.539, 6.929], [6.294, 7.138, 6.987], [3.062, 9.52, 10.681], [7.734, 7.048, 6.306], [5.746, 5.754, 10.578], [8.38, 3.888, 10.609], [8.587, 4.015, 12.208], [6.512, 6.802, 14.059], [1.76, 5.895, 12.8], [1.412, 1.018, 10.821], [10.331, 5.324, 7.918], [5.672, 3.15, 10.979], [0.84, 5.055, 10.378], [8.769, 2.615, 9.681], [7.342, 4.771, 12.848], [3.7, 4.014, 6.239], [5.421, 8.329, 9.344], [8.673, 5.51, 15.078], [1.504, 7.356, 21.859], [5.001, 0.673, 23.387], [-0.247, 0.987, 21.56], [5.0, 3.48, 23.325], [1.56, 4.867, 18.89], [8.504, 2.106, 21.854], [5.118, 1.266, 18.189], [1.515, 6.99, 15.818], [1.501, 0.674, 23.382], [3.293, 3.812, 19.187], [5.099, 2.51, 19.77], [5.005, 8.734, 23.333], [5.005, 7.357, 21.863], [3.839, 5.293, 14.761], [1.717, 10.102, 19.432], [3.254, 10.022, 22.958], [0.161, 8.381, 17.534], [-0.245, 10.024, 22.956], [6.639, 10.483, 17.65], [3.253, 0.988, 21.567], [8.504, 5.921, 23.384], [4.999, 5.92, 23.386], [6.758, 8.765, 21.382], [1.774, 0.915, 17.929], [-0.247, 6.24, 21.564], [8.425, 1.178, 17.811], [4.464, 8.167, 15.02], [1.502, 5.92, 23.38], [3.253, 6.24, 21.564], [1.5, 3.481, 23.319], [6.753, 6.241, 21.571], [7.078, 5.569, 17.991], [3.247, 3.51, 21.369], [-0.249, 4.77, 22.949], [3.539, 10.092, 17.582], [-0.247, 8.761, 21.378], [5.908, 8.132, 17.451], [10.185, 3.78, 19.23], [3.25, 4.77, 22.95], [5.002, 2.106, 21.858], [8.535, 2.356, 19.703], [4.949, 1.224, 16.094], [6.755, 10.023, 22.962], [3.316, 2.212, 17.985], [1.502, 2.105, 21.851], [6.706, 9.0, 19.203], [1.507, 8.732, 23.328], [8.502, 3.482, 23.323], [-0.252, 3.511, 21.366], [1.198, 6.611, 17.852], [5.031, 6.305, 18.025], [10.254, 9.258, 19.31], [1.357, 7.606, 19.688], [6.752, 3.514, 21.372], [6.754, 0.991, 21.573], [8.505, 8.733, 23.336], [9.762, 5.644, 17.874], [1.888, 8.81, 13.96], [6.752, 4.771, 22.955], [6.772, 3.922, 19.426], [3.365, 8.848, 19.267], [8.471, 7.593, 19.566], [8.508, 0.674, 23.384], [8.235, 4.495, 16.658], [1.352, 2.414, 19.566], [4.998, 5.022, 19.629], [9.332, 8.862, 14.872], [9.485, 3.05, 17.4], [3.262, 8.764, 21.377], [5.077, 7.587, 19.747], [8.505, 7.36, 21.864], [3.211, 7.254, 17.95], [1.872, 1.44, 14.927], [8.545, 4.89, 19.853], [2.664, 10.009, 13.453], [2.855, 6.822, 14.182], [5.028, 10.18, 19.589], [4.919, 2.858, 13.614], [5.916, 8.058, 14.407], [-0.193, 0.508, 18.098], [4.104, 4.587, 17.371], [5.163, 9.696, 16.143], [8.489, -0.013, 13.097], [4.266, 3.449, 15.416], [8.401, 10.139, 19.325], [6.522, 4.403, 15.439], [8.558, 6.16, 18.902], [1.404, 0.312, 15.937], [0.637, 8.906, 15.537], [2.464, 2.716, 15.406], [6.717, 9.398, 14.773]]}, "run_times": ["melt and quench of 2 cells with the learned potential PET-MAD, 64 runs (164 atoms): 2,131 to 5,766 s each on 4 vCPUs (AMD EPYC, Intel Xeon).", "r²SCAN relaxation, 128 runs (164 atoms): 101 to 643 s each on 16 vCPUs (AMD EPYC, Intel Xeon).", "HSE06 single point, 4 runs (164 atoms): 531 to 794 s each on 16 vCPUs (AMD EPYC, Intel Xeon)."]}